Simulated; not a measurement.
{"formula": "Hg2SnSe4", "space_group": "I-42m", "property": "relaxed structure and formation energy", "method": {"name": "r²SCAN+rVV10", "program": "dft"}, "notes": ["A learned potential took the relaxation's first steps, and DFT finished it. No distortion of lower symmetry was looked for, except any that an order of spins or orbitals brings, so the crystal may be unstable against one.", "The values with spin–orbit coupling rest on a further run, with no atom moved. All the others leave it out.", "The hull is built from a list of measured and predicted phases of these elements, in the same method. Most of those were relaxed by a learned potential and then loosely by DFT, which in a few left the potential's cell as it was.", "Without spin–orbit coupling, a narrow gap in r²SCAN+rVV10 of a compound of Sb, Te, Hg or Tl can be too wide as well as too narrow.", "With spin–orbit coupling a gap in r²SCAN+rVV10 is usually too narrow, so it needn't be nearer the real one than the gap without."], "caution": "Some of these results are doubtful; see the notes after them.", "structure": {"cell": {"a": 5.97, "c": 11.364}, "sites": [["Hg", "4d", 0, 0.5, 0.25], ["Sn", "2a", 0, 0, 0], ["Se", "8i", 0.2342, 0.2342, 0.3927]], "relaxed_in": "r²SCAN+rVV10", "before_relaxation": {"source": "a calculated one from the Alexandria database", "space_group": "I-42m", "cell": {"a": 6.128, "c": 11.564}, "sites": [["Hg", "4d", 0, 0.5, 0.25], ["Sn", "2a", 0, 0, 0], ["Se", "8i", 0.2393, 0.2393, 0.3912]]}}, "values": {"formation_energy_eV_per_atom": -0.308, "energy_above_hull_meV_per_atom": 27, "cohesive_energy_eV_per_atom": 2.56, "band_gap_eV": 0.62, "gap_is_direct": true, "least_direct_gap_eV": 0.62, "density_g_per_cm3": 6.85, "volume_Å3_per_atom": 28.93, "magnetic_order": "none", "formation_energy_with_spin_orbit_eV_per_atom": -0.315, "band_gap_with_spin_orbit_eV": 0.51, "least_direct_gap_with_spin_orbit_eV": 0.51, "dimensions_of_bonding": 3, "is_polar": false, "nearest_neighbours_Å": {"Sn–Se": 2.55, "Hg–Se": 2.67}, "neighbours": {"Hg": "4 Se at 2.67 Å [HgSe₄ tetrahedron, angles 105 to 112°]", "Sn": "4 Se at 2.55 Å [SnSe₄ tetrahedron, angles 103 to 123°]", "Se": "1 Sn at 2.55 Å and 2 Hg at 2.67 Å"}, "lowest_mixture_of_other_formulas": [{"formula": "HgSe", "space_group": "P3_221", "share_of_atoms": 0.571, "formation_energy_eV_per_atom": -0.254, "structure_is_from": "the Materials Project"}, {"formula": "SnSe2", "space_group": "P-3m1", "share_of_atoms": 0.429, "formation_energy_eV_per_atom": -0.443, "structure_is_from": "the Materials Project"}], "energy_above_that_mixture_meV_per_atom": 27}, "measured": ["Measured on Hg2SnSe4 (thiogallate (defect chalcopyrite), I-4): density 7.13 g/cm³ (calculated from lattice parameters, X-ray).", "Measured on Hg2SnSe4 (thiogallate (defect chalcopyrite), I-4): density 7.03 g/cm³.", "Measured on Hg2SnSe4 (thiogallate (defect chalcopyrite), I-4): density 7.03 g/cm³ (directly measured density).", "Measured on SnHg2Se4 (I-4): volume 27.55 Å³/atom (diffraction)."], "notes_on_the_results": {"notes": ["With a gap as narrow as this crystal's, r²SCAN+rVV10 can put the wrong valley lowest, as it does in Ge.", "Through its 4 Se, Hg shares corners with 4 Hg (Hg–Se–Hg 105°) and 4 Sn. Through its 4 Se, Sn shares corners with 8 Hg.", "The formation energy is relative to solid Hg, grey Sn and trigonal Se.", "Another structure of this formula, a measured one (COD 1531463) in space group I-4, lies 15 meV per atom below the crystal. That structure has a formation energy of −0.322 eV per atom and 28.2 Å³ per atom, and is listed with 7 atoms in its primitive cell. On its own mesh of k-points, that structure's gap is 0.6 eV in r²SCAN+rVV10 (a full calculation, which looks between those k-points, may find it up to 1 eV narrower, or closed).", "The HgSe in the mixture lies 24 meV per atom below its usual form, which is in space group F-43m (COD 9000047).", "No moments survive from a start with parallel spins.", "The band gap is direct, at Γ."], "on_the_method": {"known_error": "On compounds with a large volume per atom in our tests, it missed measured formation enthalpies by 0.06 eV per atom and volumes by 1.7% on average. Its competing phases and elements may have used any of our builds. Put on one zero, their energies agreed within 0.13 meV per atom in nine of ten, but about one magnetic run in fifty ended in another state."}}, "run_times": {"relaxation_and_ground_state": ["The learned potential PET-MAD, first guess at the structure, which DFT may not use (7 atoms): 15 s on 4 vCPUs (AMD EPYC).", "r²SCAN+rVV10 single point, 4 runs (7 atoms): from 9 s (75 k-points) to 28 s (75 k-points, spin-polarised) on 4 vCPUs (Intel Xeon), summing to 73 s.", "r²SCAN+rVV10 relaxation (7 atoms, 5×5×5 k-mesh, 5 steps): 22 s on 4 vCPUs (Intel Xeon).", "r²SCAN+rVV10 single point with band energies, 2 runs (7 atoms, 147 k-points): 14 s (bands at 3 k-points) and 24 s (bands at 70 k-points) on 4 vCPUs (Intel Xeon).", "r²SCAN+rVV10+SOC single point with band energies, 2 runs (7 atoms, 75 k-points): 14 s (bands at 7 k-points) and 19 s (with a search for the band edges over many further k-points) on 16 vCPUs (Intel Xeon).", "Together these used 19 vCPU-minutes."]}}